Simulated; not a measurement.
{"formula": "Ca3AuSi3", "space_group": "C2/m", "property": "electric field gradients and quadrupole couplings", "method": {"name": "r²SCAN", "program": "dft", "known_error": "These runs use's own PAW data, which differ from the ground state's."}, "notes": ["The gradients are for atoms at rest. Vzz is the tensor's principal value of largest size. A coupling is the size of eQVzz/h, for the isotope's tabulated quadrupole moment Q (Stone, IAEA, INDC(NDS)-0833, 2021). A site's number counts its element's sites in the structure's order.", "Spin–orbit coupling is left out, which can move the gradients at and beside Au. In our tests it moved some heavy elements' by next to nothing, and Bi's in Bi₂Se₃ by over half."], "caution": "The crystal's structure or ground state is in some doubt; see the notes after the results.", "structure": {"cell": {"a": 10.727, "b": 4.42, "c": 14.437, "beta": 112.46}, "sites": [["Ca", "4i", 0.067, 0, 0.386], ["Ca", "4i", 0.0994, 0, 0.9231], ["Ca", "4i", 0.2564, 0, 0.2222], ["Au", "4i", 0.225, 0, 0.6214], ["Si", "4i", 0.385, 0, 0.4512], ["Si", "4i", 0.3963, 0, 0.9261], ["Si", "4i", 0.4486, 0, 0.7766]], "relaxed_in": "r²SCAN", "starting_structure": "a guess, made by putting other elements into a known structure and scaling its cell"}, "values": {"sites": {"Ca1": {"Vzz_1e21_V_per_m2": -0.49, "asymmetry": 0.11, "isotope": "43Ca", "quadrupole_coupling_size_MHz": 0.486, "highest_NQR_line_MHz": 0.104}, "Ca2": {"Vzz_1e21_V_per_m2": -0.88, "asymmetry": 0.02, "isotope": "43Ca", "quadrupole_coupling_size_MHz": 0.873, "highest_NQR_line_MHz": 0.187}, "Ca3": {"Vzz_1e21_V_per_m2": -0.84, "asymmetry": 0.4, "isotope": "43Ca", "quadrupole_coupling_size_MHz": 0.833, "highest_NQR_line_MHz": 0.175}, "Au": {"Vzz_1e21_V_per_m2": 45.9, "asymmetry": 0.01, "Vzz_axis": "at 90° to its shortest bond (to Si)", "isotope": "197Au", "quadrupole_coupling_size_MHz": 608, "highest_NQR_line_MHz": 304}, "Si1": {"Vzz_1e21_V_per_m2": 1.81, "asymmetry": 0.5}, "Si2": {"Vzz_1e21_V_per_m2": 2.51, "asymmetry": 0.69}, "Si3": {"Vzz_1e21_V_per_m2": 2.64, "asymmetry": 0.25}}}, "ground_state": {"method": "r²SCAN", "program": "dft", "energy_above_hull_meV_per_atom": 6, "magnetic_order": "none"}, "notes_on_the_results": {"notes": ["By Löwdin's projections in the DFT code, Au's d orbitals hold 9.59 electrons, and dxy + dx²−y² − (dxz + dyz)/2 − dz² is −0.06, with z along the axis of Vzz. These counts move charge from anions to cations, so they compare only between sites with like neighbours, and to about 0.03 electron. A positive imbalance makes Vzz more positive, but uneven p orbitals, which aren't counted, often outweigh it.", "The gradient at Au is less sure than the known error says. Those of linear gold(I) were 11 to 38% too small, and those of square-planar gold(III) up to 1.9 mm/s off, most of all where the measured one is near zero.", "At Ca1, Ca2, Ca3, Si1, Si2 and Si3, a coarser mesh of k-points may change the gradient by up to a quarter, or by 0.04 × 10²¹ V/m² where it is small.", "The remaining notes are on the crystal's structure and ground state.", "The crystal's relaxation moved far from the starting structure."]}, "run_times": {"this_property": ["r²SCAN single point with electric field gradients (14 atoms, 735 k-points): 3.3 min on 4 vCPUs (Intel Xeon).", "r²SCAN single point with electric field gradients on a coarser k-mesh as a check (14 atoms, 288 k-points): 68 s on 4 vCPUs (Intel Xeon).", "r²SCAN single point (14 atoms, 288 k-points): 15 s on 16 vCPUs (AMD EPYC).", "Together these used 22 vCPU-minutes."]}}